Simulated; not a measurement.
{"fragment": "Cp", "formula": "C5H5", "abbreviations": {"Cp": "cyclopentadienyl, C5H5"}, "face": "RhAl(110)", "about": "Part of a network of reactions for the thermal atomic layer deposition of RhAl on itself. The slab was cut from the crystal at rev-vdW-DF2's lattice (a = 2.990 Å), and is 6.4 Å thick, with its lowest 50% of atoms held and Al and Rh outermost. In rev-vdW-DF2 it had the lowest surface energy of 8 endings of 5 low-index faces that aren't polar, each in its smallest cell, at chemical potentials midway between those of the film's equilibria with its two neighbouring solids. In rev-vdW-DF2's tests of this slab with Cl, CO and an adatom, a finer k-mesh than the energies' moved an energy of adsorption by up to 0.04 eV (2.3%), a wider cell (where the site was the same) by 0.009 eV (0.5%), and more held layers by 0.06 eV (3.7%), where the percentages are of those energies' mean size.", "method": "Plane-wave PAW DFT. rev-vdW-DF2 made the structures and vibrations, from starts that learned potentials proposed, and r²SCAN+rVV10, optB88-vdW and RPBE are single points on those structures. optB88-vdW is close kin to rev-vdW-DF2, so their agreement shows little, and RPBE has no dispersion, so it binds large fragments too weakly. A star marks what is adsorbed. Each fragment is alone in its cell on a clean face, where a film that grows is crowded and rough. Energies are electronic, with no zero-point energy unless they say so. The slab is Al32Rh32, with its lowest 32 atoms held, in a cell of 1.01 nm² by 22.5 Å, with a dipole correction. Its k-mesh is 2×2 shifted for structures and 3×3 for energies, which are extrapolated from a Gaussian smearing of 0.2 eV. Each energy had a search for lower electronic states. rev-vdW-DF2's also tested for a magnet, and the other methods have spin only where it found one. Free molecules and solids were relaxed in rev-vdW-DF2 too, in cells and meshes of their own, and each method has one cutoff for them and the slab. Atoms count as bonded within 1.22 times the sum of their covalent radii plus 0.1 Å, and hollows of different stacking aren't told apart. Wavenumbers are with the slab held still, so by the reduced mass the stretch of a bond to one of its atoms is too low, by up to about half where that atom is much the lighter.", "search": "The learned potential PET-MAD relaxed 112 starts, which were made by docking it at random sites. It then tried 96 changes to the lowest. Another learned potential relaxed 144 more starts. DFT relaxed 5 of the proposed structures.", "known_errors": ["Against 9 binding energies of H, O and small molecules on Ru, Rh and Ir, derived from measurements, the mean absolute error was 0.33 eV (29% of the mean size) in rev-vdW-DF2, 0.49 (43%) in r²SCAN+rVV10, 0.33 (29%) in optB88-vdW and 0.29 (25%) in RPBE. In rev-vdW-DF2, all of them were too strong. RPBE's error is mostly that of NH₃ and two alkanes, which it binds too weakly or not at all. In rev-vdW-DF2, 7 differences between them of over 0.2 eV (0.61 on average) were 25% off, and 100% had the right sign. So rev-vdW-DF2 missed our pass mark (0.2 eV and 25%, with differences under 50% off and 85% right in sign). Trends between faces are barely tested. No measured case had a halogen, a precursor or a large ligand, or was on Mo or a compound.", "A random 75 early fragments were searched again, about three times as hard and from another seed. In rev-vdW-DF2 that found a state over 0.1 eV lower (3% of a mean formation energy) in 6 of them, by at most 0.8 eV. The larger ones among them had had about 50 to 65 starts on PET-MAD, where later ones have 112."], "formation_energy_eV": {"reaction": "5 CH4(g) → (Cp)* + 7.5 H2(g)", "rev-vdW-DF2": 4.88, "r²SCAN+rVV10": 5.49, "optB88-vdW": 4.94, "RPBE": 6.52, "range": "1.64 eV, 30% of their mean size (0.61 eV without RPBE)", "signs": "agree"}, "in_rev-vdW-DF2": {"bonded": "C to 1 Rh (×3)", "bonds_to_the_slab_Å": {"C5–Rh(s)": [2.25], "C7–Rh(s)": [2.4], "C9–Rh(s)": [2.31]}, "own_bonds_Å": {"C1–C3": 1.39, "C3–C5": 1.46, "C5–C7": 1.47, "C1–C9": 1.46, "C7–C9": 1.44}, "bader_charge_e": -0.42, "bader_charges_e": {"C1": -0.17, "C3": -0.14, "C5": -0.11, "C7": -0.15, "C9": -0.11}, "work_function_eV": {"clean": 5.05, "with_it": 4.43}, "d_band_centre_of_the_bonded_atoms_when_clean_eV": -1.61, "largest_move_of_a_slab_atom_Å": 0.15, "wavenumbers_cm-1": "66 85 99 188 253 275 572 584 718 749 757 789 805 863 879 952 970 1023 1032 1077 1230 1280 1315 1356 1427 3047 3083 3103 3107 3123", "poses_and_their_eV_above_it_on_the_structures_mesh": [["C to 1 Rh (×3)", 0.0], ["C to 1 Al; C to 1 Rh (×4)", 0.02], ["C to 1 Al (×3); C to 1 Rh", 0.08]], "structure_Å": "C1 0.00 0.00 2.47; H2 -1.05 0.16 2.70; C3 0.99 0.98 2.44; H4 0.83 2.04 2.63; C5 2.27 0.37 2.11; H6 3.20 0.76 2.54; C7 2.01 -1.07 2.03; H8 2.77 -1.80 2.30; C9 0.61 -1.30 2.20; H10 0.18 -2.24 2.54; Rh(s) 2.66 0.72 -0.08; Rh(s) 0.98 -1.69 -0.05"}, "run_times": ["a search for a fragment's poses with the learned potential PET-MAD (74 atoms): 446 s on 16 vCPUs (AMD EPYC).", "relaxations with a learned potential, and not DFT (74 atoms): 17 s on one shared H100.", "rev-vdW-DF2 relaxation of a slab, 6 runs (64 to 74 atoms): 21 to 297 s each on 16 vCPUs (AMD EPYC, Intel Xeon).", "rev-vdW-DF2 single point on a slab, with a search for lower electronic states, 4 runs (64 to 74 atoms): 12 to 264 s each on 16 vCPUs (AMD EPYC, Intel Xeon).", "r²SCAN+rVV10 single point on a slab, with a search for lower electronic states, 2 runs (64 to 74 atoms): 55 to 181 s each on 16 vCPUs (AMD EPYC, Intel Xeon).", "optB88-vdW single point on a slab, with a search for lower electronic states, 2 runs (64 to 74 atoms): 19 to 24 s each on 16 vCPUs (AMD EPYC).", "RPBE single point on a slab, with a search for lower electronic states, 2 runs (64 to 74 atoms): 16 to 35 s each on 16 vCPUs (AMD EPYC).", "rev-vdW-DF2 force constants of an adsorbate by finite differences in the DFT code, 2 runs (74 atoms): 277 to 419 s each on 16 vCPUs (AMD EPYC, Intel Xeon)."]}